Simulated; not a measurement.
{"formula": "LaMg3", "space_group": "Fm-3m", "property": "phonon spectrum", "method": {"name": "harmonic phonons by finite displacements in r²SCAN", "program": "The DFT code for the forces and phonopy 4.13 for the interpolation, with our own scripts for the force constants and sums", "known_error": "In our tests on crystals that r²SCAN makes metals without moments, the entropy at 298 K was typically 2% from the measured one and at worst 13% too low (13 crystals), the highest optical frequency at Γ, without any longitudinal shift, typically 4% and at worst 14% (14), and the zone's boundary wasn't tested."}, "notes": ["The force constants are from frozen waves at 6 distinct wavevectors, on a superlattice that is at least 15 Å across.", "The electrons are smeared by 0.15 eV, which weakens any anomaly that comes from the Fermi surface.", "The sums over the modes are given whether or not the crystal survives to each temperature, and leave out anharmonicity, thermal expansion and the electrons' part.", "The k-points can move a metal's low modes far: in our tests a denser mesh raised one by half in one metal, and made a large imaginary one real in another.", "An instability that the Fermi surface causes between the calculated wavevectors could be missed, as could a weak one to a uniform strain.", "The Debye temperature is that of a Debye spectrum with the same mean frequency, and can lie far from the usual one, which rests on the sound waves.", "The dispersion's lines are in the reciprocal axes of the conventional cell, and run from Γ up to the wave that doubles the primitive cell. A point with * is interpolated, which is least sure for the lowest branches, and can make a real mode imaginary."], "caution": "The crystal's structure or ground state is in some doubt; see the notes after the results.", "structure": {"cell": {"a": 7.501}, "sites": [["La", "4a", 0, 0, 0], ["Mg", "4b", 0.5, 0.5, 0.5], ["Mg", "8c", 0.25, 0.25, 0.25]], "relaxed_in": "r²SCAN", "starting_structure": "a measured one from the Crystallography Open Database"}, "values": {"has_imaginary_modes": false, "highest_frequency_cm-1": 230, "optical_frequencies_at_gamma_cm-1": [171, 171, 171, 187, 187, 187, 230, 230, 230], "frequencies_at_zone_boundary_cm-1": {"X": [58, 58, 92, 155, 155, 184, 184, 196, 196, 208, 218, 218], "L": [67, 67, 73, 141, 141, 171, 199, 207, 212, 212, 217, 217]}, "dispersion_cm-1": {"(ζ, 0, 0)": {"ζ = 0": [0, 0, 0, 171, 171, 171, 187, 187, 187, 230, 230, 230], "ζ = 1/4*": [36, 36, 48, 156, 156, 167, 191, 199, 199, 226, 228, 228], "ζ = 1/2": [59, 59, 82, 143, 143, 162, 199, 210, 210, 214, 219, 219], "ζ = 3/4*": [62, 62, 92, 147, 147, 168, 200, 204, 204, 206, 217, 217], "ζ = 1": [58, 58, 92, 155, 155, 184, 184, 196, 196, 208, 218, 218]}, "(ζ, ζ, 0)": {"ζ = 0": [0, 0, 0, 171, 171, 171, 187, 187, 187, 230, 230, 230], "ζ = 1/4*": [40, 48, 64, 151, 153, 167, 188, 200, 207, 217, 225, 230], "ζ = 1/2": [57, 70, 73, 157, 160, 161, 188, 192, 208, 210, 218, 227], "ζ = 3/4*": [63, 65, 85, 149, 157, 174, 196, 198, 205, 210, 212, 222], "ζ = 1": [58, 58, 92, 155, 155, 184, 184, 196, 196, 208, 218, 218]}, "(ζ, ζ, ζ)": {"ζ = 0": [0, 0, 0, 171, 171, 171, 187, 187, 187, 230, 230, 230], "ζ = 1/8*": [28, 28, 45, 158, 165, 165, 192, 192, 199, 224, 229, 229], "ζ = 1/4*": [49, 49, 71, 154, 154, 155, 199, 199, 203, 214, 226, 226], "ζ = 3/8*": [62, 62, 75, 145, 145, 169, 193, 206, 206, 212, 222, 222], "ζ = 1/2": [67, 67, 73, 141, 141, 171, 199, 207, 212, 212, 217, 217]}}, "density_of_states": {"bin_width_cm-1": 20, "percent_of_modes": [0, 1, 4, 18, 3, 0, 0, 16, 9, 12, 30, 8]}, "mean_frequency_cm-1": 160, "mean_frequency_by_element_cm-1": {"La": 91, "Mg": 183}, "debye_temperature_of_the_mean_frequency_K": 307, "widest_gap_cm-1": 49, "branch_groups": [{"branches": 3, "range_cm-1": [0, 92], "kinetic_energy_percent": {"La": 81, "Mg": 19}}, {"branches": 9, "range_cm-1": [141, 230], "kinetic_energy_percent": {"Mg": 94}}], "zero_point_energy_meV_per_atom": 29.8, "vibrational_free_energy_meV_per_atom": {"50 K": 29, "100 K": 25, "200 K": 6, "298 K": -25, "600 K": -162, "1000 K": -404}, "vibrational_entropy_J_per_K_mol_atoms": {"50 K": 3.8, "100 K": 11.8, "200 K": 25.3, "298 K": 34.5, "600 K": 51.4, "1000 K": 64.0}, "isochoric_heat_capacity_J_per_K_mol_atoms": {"50 K": 7.2, "100 K": 16.1, "200 K": 22.1, "298 K": 23.6, "600 K": 24.6, "1000 K": 24.8}, "isochoric_specific_heat_at_298_K_J_per_g_K": 0.446, "mean_on_site_force_constant_N_per_m": {"La": 90, "Mg": 50}, "rms_displacement_along_one_axis_at_298_K_Å": {"La": 0.104, "Mg": 0.118}, "rms_displacement_along_one_axis_at_0_K_Å": {"La": 0.04, "Mg": 0.065}}, "ground_state": {"method": "r²SCAN", "program": "dft", "energy_above_hull_meV_per_atom": 0, "magnetic_order": "none"}, "notes_on_the_results": {"notes": ["The zone's boundary is listed only where a wave doubles the cell. The softest mode there has 76% of its kinetic energy on La and 24% on Mg, and moves the atoms mostly across the wavevector.", "The remaining notes are on the crystal's structure and ground state.", "Learned potentials relaxed some other structures of this formula and put them higher, and DFT didn't calculate them, so one may still be lower."]}, "run_times": {"this_property": ["r²SCAN single point (4 atoms, 12×12×12 k-mesh): 13 s on 4 vCPUs (AMD EPYC).", "r²SCAN single point, 11 runs: from 20 s (4 atoms, 12×12×12 k-mesh) to 1.7 min (16 atoms, 432 k-points) on 16 vCPUs (AMD EPYC), summing to 11 min.", "phonopy, phonon spectrum and thermal properties from given force constants (4 atoms): 1 s on 4 vCPUs (AMD EPYC).", "phonopy, phonon density of states from given force constants (4 atoms): 2 s on 4 vCPUs (AMD EPYC).", "phonopy, phonon dispersion from given force constants (4 atoms): 2 s on 4 vCPUs (AMD EPYC).", "Together these used 3.0 vCPU-hours."]}}